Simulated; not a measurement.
{"formula": "Ba4Zn6F19", "space_group": "I23", "property": "electric field gradients and quadrupole couplings", "method": {"name": "r²SCAN", "program": "dft", "known_error": "In our tests on 74 crystals, 83 quadrupole couplings of various elements lay typically 10% from the measured ones, and within 25% four times in five, though small ones can be far off."}, "notes": ["The gradients are for atoms at rest. Vzz is the tensor's principal value of largest size. A coupling is the size of eQVzz/h, for the isotope's tabulated quadrupole moment Q (Stone, IAEA, INDC(NDS)-0833, 2021). A site's number counts its element's sites in the structure's order."], "caution": "Some of these results are doubtful; see the notes after them.", "values": {"sites": {"Ba": {"Vzz_1e21_V_per_m2": 4.04, "asymmetry": 0.0, "isotope": "137Ba", "quadrupole_coupling_size_MHz": 23.1, "highest_NQR_line_MHz": 11.5}, "Zn": {"Vzz_1e21_V_per_m2": 1.9, "asymmetry": 0.46, "Vzz_axis": "along ⟨100⟩", "isotope": "67Zn", "quadrupole_coupling_size_MHz": 5.62, "highest_NQR_line_MHz": 1.62}, "F1": {"Vzz_1e21_V_per_m2": 0.0}, "F2": {"Vzz_1e21_V_per_m2": -5.2, "asymmetry": 0.09}, "F3": {"Vzz_1e21_V_per_m2": 5.05, "asymmetry": 0.57}}}, "structure": {"cell": {"a": 9.47}, "sites": [["Ba", "8c", 0.1659, 0.1659, 0.1659], ["Zn", "12e", 0.1609, 0.5, 0], ["F", "2a", 0, 0, 0], ["F", "12d", 0.3494, 0, 0], ["F", "24f", 0.0423, 0.2887, 0.6717]], "relaxed_in": "r²SCAN", "starting_structure": "a calculated one from the Alexandria database"}, "ground_state": {"method": "r²SCAN", "program": "dft", "energy_above_hull_meV_per_atom": 72, "magnetic_order": "none"}, "notes_on_the_results": {"notes": ["At Ba, F2 and F3, a coarser mesh of k-points may change the gradient by up to a quarter, or by 0.04 × 10²¹ V/m² where it is small.", "The remaining notes are on the crystal's structure and ground state.", "The ground state's Fermi level lies about 1.0 eV above a gap of about 5.2 eV, with 1 electron between them for every 29 atoms.", "In our runs, under 1% of the halogen-rich crystals that began from a measured structure were metals without moments. So the real crystal may distort, split its valences or take moments, and have a gap, though HSE06 seldom opened one in such a metal's own structure."]}, "run_times": {"this_property": ["r²SCAN single point with electric field gradients (29 atoms, 256 k-points): 14 s on 16 vCPUs (AMD EPYC).", "r²SCAN single point with electric field gradients (29 atoms, 5×5×5 k-mesh): 27 s on 4 vCPUs (AMD EPYC).", "Together these used 5.5 vCPU-minutes."]}}